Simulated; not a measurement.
{"formula": "MoPt12Zn3", "space_group": "P4/mmm", "property": "relaxed structure and formation energy", "method": {"name": "r²SCAN", "program": "our DFT code", "known_error": "On alloys and other crystals with few anions or none in our tests, it missed measured formation enthalpies by 0.05 eV per atom and volumes by 1.5% on average. Its competing phases and elements may have used any of our builds. Put on one zero, their energies agreed within 0.13 meV per atom in nine of ten, but about one magnetic run in fifty ended in another state."}, "notes": ["A learned potential took the relaxation's first steps, and DFT finished it. No distortion of lower symmetry was looked for, except any that an order of spins or orbitals brings, so the crystal may be unstable against one.", "The values with spin–orbit coupling rest on a further run, with no atom moved and the spins started along c. All the others leave it out. In our tests on six compounds, our DFT code and VASP differed by 0.01 eV per atom on average in the coupling's effect on the formation energy.", "The hull is built from a list of measured and predicted phases of these elements, in the same method. Most of those were relaxed by a learned potential and then loosely by DFT, which in a few left the potential's cell as it was.", "In our tests the cohesive energies of 22 transition metals missed by 0.4 eV per atom on average, and a compound carries its elements' errors in proportion.", "The states at the Fermi level are averaged over about 0.1 eV.", "A label such as Pt1 counts that element's sites, in the structure's order.", "The formation energy is relative to bcc Mo, fcc Pt and hcp Zn.", "Our list of phases has no other structure of this formula, so none was compared."], "caution": "Some of these results are doubtful; see the notes after them.", "structure": {"cell": {"a": 3.905, "c": 15.615}, "sites": [["Mo", "1a", 0, 0, 0], ["Pt", "1c", 0.5, 0.5, 0], ["Pt", "1d", 0.5, 0.5, 0.5], ["Pt", "2h", 0.5, 0.5, 0.2499], ["Pt", "4i", 0, 0.5, 0.1238], ["Pt", "4i", 0, 0.5, 0.3758], ["Zn", "1b", 0, 0, 0.5], ["Zn", "2g", 0, 0, 0.2551]], "relaxed_in": "r²SCAN", "before_relaxation": {"source": "a calculated one from the Alexandria database", "space_group": "P4/mmm", "cell": {"a": 3.942, "c": 15.725}, "sites": [["Mo", "1a", 0, 0, 0], ["Pt", "1c", 0.5, 0.5, 0], ["Pt", "1d", 0.5, 0.5, 0.5], ["Pt", "2h", 0.5, 0.5, 0.2499], ["Pt", "4i", 0, 0.5, 0.1235], ["Pt", "4i", 0, 0.5, 0.3757], ["Zn", "1b", 0, 0, 0.5], ["Zn", "2g", 0, 0, 0.2546]]}}, "values": {"formation_energy_eV_per_atom": -0.367, "energy_above_hull_meV_per_atom": 3, "cohesive_energy_eV_per_atom": 5.26, "band_gap_eV": 0.0, "states_at_fermi_level_per_eV_per_atom": 0.81, "unenhanced_sommerfeld_coefficient_mJ_per_K2_per_mol_of_atoms": 1.9, "density_g_per_cm3": 18.36, "volume_Å3_per_atom": 14.88, "magnetic_order": "ferromagnetic", "kind_of_order_is_decided_in_this_method": false, "net_moment_μB_per_formula_unit": 0.55, "formation_energy_with_spin_orbit_eV_per_atom": -0.344, "band_gap_with_spin_orbit_eV": 0.0, "dimensions_of_bonding": 3, "is_polar": false, "nearest_neighbours_Å": {"Pt–Zn": 2.71, "Mo–Pt": 2.75, "Pt–Pt": 2.75}, "neighbours": {"Mo": "12 Pt (8 at 2.75 and 4 at 2.76 Å) [cuboctahedron]", "Pt1": "8 Pt at 2.75 Å and 4 Mo at 2.76 Å [cuboctahedron]", "Pt2 and Pt3": "8 Pt at 2.75 to 2.77 Å and 4 Zn at 2.76 Å [cuboctahedron]", "Pt4": "2 Mo at 2.75 Å, 8 Pt (2 at 2.75, 4 at 2.76 and 2 at 2.77 Å) and 2 Zn at 2.83 Å [cuboctahedron]", "Pt5": "4 Zn (2 at 2.71 and 2 at 2.75 Å) and 8 Pt (2 at 2.75, 4 at 2.76 and 2 at 2.77 Å) [cuboctahedron]", "Zn1 and Zn2": "12 Pt at 2.71 to 2.83 Å [cuboctahedron]"}, "shortest_distances_of_other_pairs_Å": {"Zn–Zn": 3.82, "Mo–Mo": 3.9, "Mo–Zn": 3.98}, "lowest_mixture_of_other_formulas": [{"formula": "MoPt9Zn2", "space_group": "P4/mmm", "share_of_atoms": 0.75, "formation_energy_eV_per_atom": -0.372, "structure_is_from": "Alexandria"}, {"formula": "Pt3Zn", "space_group": "Pm-3m", "share_of_atoms": 0.25, "formation_energy_eV_per_atom": -0.364, "structure_is_from": "the Materials Project"}], "energy_above_that_mixture_meV_per_atom": 3}, "notes_on_the_results": {"notes": ["The relaxed crystal is itself among the listed phases, one from Alexandria.", "The magnetic order is undecided, since the lowest states are too close to rank with confidence. DFT often gives a metal weak moments that the real one lacks, so this one's may not be real.", "Its states at the Fermi level have no value with spin–orbit coupling, since the ground state and the further runs with it and without it don't all have the same net moment, which may or may not be the coupling's doing."]}, "run_times": {"relaxation_and_ground_state": ["The learned potential PET-MAD, first guess at the structure, which DFT may not use (16 atoms): 10 s on 4 vCPUs (Intel Xeon).", "Our DFT code, r²SCAN single point, 7 runs (16 atoms): from 23 s (196 k-points, light settings) to 56 s (200 k-points, spin-polarised, light settings) on 4 vCPUs (Intel Xeon), summing to 4.0 min.", "Our DFT code, r²SCAN single point, 23 runs: from 10 s (16 atoms, 243 k-points, spin-polarised, light settings) to 4.7 min (64 atoms, 108 k-points, spin-polarised, light settings) on 16 vCPUs, summing to 16 min.", "Our DFT code, r²SCAN relaxation (16 atoms, 196 k-points, 4 steps): 13 s on 16 vCPUs (Intel Xeon).", "Our DFT code, r²SCAN single point, 2 runs (32 atoms, 128 k-points, spin-polarised, light settings): 46 s to 2.9 min each on 16 vCPUs.", "Our DFT code, r²SCAN single point with band energies (16 atoms, 1,152 k-points, bands at 111 k-points, spin-polarised): 34 s on 16 vCPUs (AMD EPYC).", "Our DFT code, r²SCAN single point with density of states (16 atoms, 98 k-points, 784-point k-mesh for the density of states, spin-polarised): 37 s on 16 vCPUs (Intel Xeon).", "Our DFT code, r²SCAN+SOC single point with density of states (16 atoms, 98 k-points, 784-point k-mesh for the density of states): 2.2 min on 16 vCPUs (Intel Xeon).", "Together these used 6.6 vCPU-hours."]}}